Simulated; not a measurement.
{"formula": "CaPd2Pt", "space_group": "R-3m", "property": "Bader charges", "method": {"name": "r²SCAN, with Bader's analysis of the density", "program": "our DFT code", "known_error": "In our tests on over 100 crystals, our DFT code's and VASP's mean charges of an element differed by 0.01 e in the median, and by about 0.3 e at most, in perchlorates, where our DFT code's match a calculation with all the electrons."}, "notes": ["Sites are numbered by element in the order of the structure's list, and are given only where an element's atoms differ by 0.05 e or more.", "A Bader charge is not an oxidation state: in a salt it's usually smaller, and in an alloy it also counts how the atoms share the space.", "Our own script averages the atoms' charges, and gives any maximum of the density on a bond between two like atoms of a non-metal or metalloid to those atoms.", "Electrons between the atoms, as in an electride, count as an atom's unless the density has a maximum there.", "The values leave out spin–orbit coupling."], "structure": {"cell": {"a": 5.36, "c": 26.46}, "sites": [["Ca", "3a", 0, 0, 0], ["Ca", "6c", 0, 0, 0.1403], ["Pd", "18h", 0.1656, 0.8344, 0.2491], ["Pt", "3b", 0, 0, 0.5], ["Pt", "6c", 0, 0, 0.3323]], "relaxed_in": "r²SCAN", "starting_structure": "a calculated one from the Open Quantum Materials Database"}, "values": {"mean_charges_e": {"Ca": 1.42, "Pd": -0.38, "Pt": -0.66}, "charges_of_unlike_sites_e": {"Ca1": 1.47, "Ca2": 1.4, "Pt1": -0.88, "Pt2": -0.55}, "mean_basin_volumes_Å3": {"Ca": 13.3, "Pd": 19.2, "Pt": 21.5}}, "ground_state": {"method": "r²SCAN", "program": "our DFT code", "energy_above_hull_meV_per_atom": 57, "magnetic_order": "none"}, "run_times": {"this_property": ["Our DFT code, r²SCAN single point with Bader charges (12 atoms, 500 k-points): 57 s on 4 vCPUs (Intel Xeon)."]}}